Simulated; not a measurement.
{"formula": "C12H8FeMoN2O4", "space_group": "P2_1/m", "property": "orbital make-up of the electronic states", "method": {"name": "r²SCAN+rVV10, with Löwdin's projections of the states", "program": "our DFT code", "known_error": "In our tests on 61 crystals, our DFT code and VASP agreed within 0.05 eV on a centre and 1 point on a share nine times in ten, but another choice of orbitals often changes a share by 10 to 60% of itself, and typically moves a centre by 0.1 eV, or by 0.3 for an early metal's d and 0.7 for a metal's p."}, "notes": ["Our DFT code projects the states on free atoms' orbitals, made orthogonal by Löwdin's method, and our own script averages over energy, so counts and shares are approximate.", "A shell's centre is the mean energy of the middle 80% of its filled states, over all its element's atoms, and its marks are the means around their 10% and 90% points. Its count includes its share of the bonds, so a formally empty shell has one too.", "Energies are from the valence-band top, and states are counted down to −12 eV. A shell may have gaps between its marks, so its centre is a mean and needn't be a level. Weight in a distant band can pull a mark far out, and the centre too.", "The shares of the highest filled and the lowest empty state are means over any states that are degenerate with them. Those within 0.3 eV can differ, since a flatter band nearby can outweigh that state.", "The rest of the states lies in shells that aren't named, such as most elements' outer s, or in no orbital, as between the atoms. Most metals' empty p shells aren't projected on, so their neighbours' counts and shares take in part of that weight.", "The remaining notes are on the crystal's structure and ground state.", "Without a U, the gap in r²SCAN+rVV10 of a compound with moments on an open d shell can be several times too narrow.", "r²SCAN+rVV10 can choose the wrong magnetic order, or give one to a crystal that really has none."], "caution": "Some of these results are doubtful; see the notes after them.", "values": {"filled_shells": {"N 2p": {"electrons_per_atom": 3.3, "centre_eV": -6.17, "lower_mark_eV": -9.5, "upper_mark_eV": -3.2}, "H 1s": {"electrons_per_atom": 0.6, "centre_eV": -7.49, "lower_mark_eV": -10.3, "upper_mark_eV": -5.1}, "Fe 3d": {"electrons_per_atom": 6.0, "centre_eV": -3.91, "lower_mark_eV": -6.9, "upper_mark_eV": -0.8}, "Mo 4d": {"electrons_per_atom": 3.5, "centre_eV": -6.4, "lower_mark_eV": -7.5, "upper_mark_eV": -4.5}, "C 2p": {"electrons_per_atom": 2.5, "centre_eV": -6.52, "lower_mark_eV": -9.8, "upper_mark_eV": -3.1}, "O 2p": {"electrons_per_atom": 4.8, "centre_eV": -4.87, "lower_mark_eV": -7.2, "upper_mark_eV": -3.2}}, "shares_within_0.3_eV_of_the_valence_band_top_percent": {"Fe 3d": 65, "C 2p": 18, "O 2p": 6, "Mo 4d": 5, "N 2p": 4, "the rest": 3}, "shares_within_0.3_eV_of_the_conduction_band_bottom_percent": {"Fe 3d": 41, "C 2p": 37, "N 2p": 9, "Mo 4d": 5, "O 2p": 4, "the rest": 4}, "shares_of_the_highest_filled_state_percent": {"Fe 3d": 55, "C 2p": 29, "O 2p": 7, "N 2p": 4, "Mo 4d": 1, "the rest": 3}, "shares_of_the_lowest_empty_state_percent": {"Fe 3d": 43, "C 2p": 28, "Mo 4d": 10, "N 2p": 9, "O 2p": 6, "the rest": 4}, "other_spins_edge_below_the_valence_band_top_eV": 1.4, "other_spins_edge_above_the_conduction_band_bottom_eV": 0.18, "top_and_bottom_have_opposite_spins": false}, "structure": {"cell": {"a": 8.791, "b": 6.303, "c": 10.484, "beta": 100.61}, "sites": [["N", "2e", 0.0682, 0.25, 0.3885], ["N", "2e", 0.1436, 0.25, 0.1556], ["H", "2e", 0.1225, 0.25, 0.8341], ["H", "2e", 0.1308, 0.25, 0.5874], ["H", "2e", 0.3087, 0.25, 0.0387], ["H", "2e", 0.5566, 0.25, 0.1925], ["H", "2e", 0.6261, 0.25, 0.9759], ["H", "2e", 0.6403, 0.25, 0.4366], ["H", "2e", 0.8356, 0.25, 0.8389], ["H", "2e", 0.8593, 0.25, 0.6262], ["Fe", "2e", 0.2885, 0.25, 0.34], ["Mo", "2e", 0.4975, 0.25, 0.6831], ["C", "2e", -0.0096, 0.25, 0.1597], ["C", "2e", 0.0332, 0.25, 0.5071], ["C", "2e", 0.0782, 0.25, 0.924], ["C", "2e", 0.1856, 0.25, 0.0402], ["C", "2e", 0.6768, 0.25, 0.1818], ["C", "2e", 0.7158, 0.25, 0.0622], ["C", "2e", 0.7598, 0.25, 0.4231], ["C", "2e", 0.7926, 0.25, 0.2969], ["C", "2e", 0.874, 0.25, 0.0477], ["C", "2e", 0.881, 0.25, 0.5278], ["C", "2e", 0.9222, 0.25, 0.9272], ["C", "2e", 0.9499, 0.25, 0.2847], ["O", "2e", 0.3747, 0.25, 0.7929], ["O", "2e", 0.3854, 0.25, 0.5227], ["O", "4f", 0.3837, 0.5169, 0.2946]], "relaxed_in": "r²SCAN+rVV10", "starting_structure": "a measured one from the Crystallography Open Database"}, "ground_state": {"method": "r²SCAN+rVV10", "program": "our DFT code", "energy_above_hull_meV_per_atom": 173, "magnetic_order": "ferromagnetic", "kind_of_order_is_decided_in_this_method": false}, "notes_on_the_results": {"notes": ["What a shell has below the lowest energy that is counted, as in the 2s bands of N, O and F, is left out, so its count can be short. That limit may run through a band here, so the marks and centres of H 1s may depend on it.", "The remaining notes are on the crystal's structure and ground state.", "The crystal's relaxation moved far from the starting structure.", "Its volume ends 6% smaller than in the measured structure from which it began. The calculation leaves out thermal and zero-point expansion.", "The magnetic order is undecided, since the lowest states are too close to rank with confidence."]}, "run_times": {"this_property": ["Our DFT code, r²SCAN+rVV10 single point with density of states (56 atoms, 60 k-points, 378-point k-mesh for the density of states, spin-polarised): 3.8 min on 16 vCPUs (AMD EPYC)."]}}